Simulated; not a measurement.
{"formula": "Sr5Si7", "space_group": "P-62m", "property": "plasma frequency and Fermi velocity", "method": {"name": "r²SCAN", "program": "The DFT code and BoltzTraP2 26.3.1", "known_error": "In our tests on 28 metals, its plasma frequencies missed the measured ones by 13% in the median and were mostly too high, most of all in the magnets Fe and FeSn, at 1.7 and 2.6 times the measured."}, "notes": ["BoltzTraP2 interpolated the bands from 408 irreducible k-points. The sums over the Fermi surface are at 300 K, without spin–orbit coupling. The plasma frequency is Drude's, unscreened. All electrons are taken to have one mean free path λ, which isn't calculated. Correlations that make electrons heavier are left out."], "caution": "Some of these results are doubtful; see the notes after them.", "values": {"plasma_frequency_eV": 2.42, "rms_fermi_velocity_1e5_m_per_s": 5.13, "resistivity_times_mean_free_path_1e-16_ohm_m2": 44.6, "lowest_plasma_frequency_eV": 0.81, "highest_plasma_frequency_eV": 4.02, "resistivity_times_mean_free_path_along_best_axis_1e-16_ohm_m2": 16.5, "resistivity_times_mean_free_path_along_worst_axis_1e-16_ohm_m2": 296}, "structure": {"cell": {"a": 9.282, "c": 4.097}, "sites": [["Sr", "2c", "1/3", "2/3", 0], ["Sr", "3g", 0.2598, 0, 0.5], ["Si", "1a", 0, 0, 0], ["Si", "3f", 0.7381, 0, 0], ["Si", "3g", 0.5949, 0, 0.5]], "relaxed_in": "r²SCAN", "starting_structure": "a calculated one, made by putting other elements into a structure from the Materials Project or the Crystallography Open Database and relaxing it with the learned potential PET-OMat"}, "ground_state": {"method": "r²SCAN", "program": "dft", "energy_above_hull_meV_per_atom": 19, "magnetic_order": "none"}, "notes_on_the_results": {"notes": ["The plasma frequency is 0.81 eV in the ab plane and 4.02 along c, with a root mean square of 2.42. On their own k-mesh, these sums have 0.22 states per eV and atom at the Fermi level.", "The resistivity times λ is 296 × 10⁻¹⁶ Ω m² in the ab plane and 16.5 along c, with a harmonic mean of 44.6.", "Its free electrons move almost only along one direction. Such a metal often opens a gap by a Peierls distortion, which needs a larger cell or less symmetry than the relaxation allows."]}, "run_times": {"this_property": ["r²SCAN single point with band energies (12 atoms, 250 k-points, bands at 30 k-points): 20 s on 4 vCPUs (AMD EPYC).", "r²SCAN single point with band energies, 6 runs (12 atoms, 250 k-points): from 10 s (bands at 72 k-points) to 24 s (bands at 320 k-points) on 16 vCPUs (AMD EPYC), summing to 1.7 min.", "BoltzTraP2, band interpolation and Boltzmann transport, 4 runs (12 atoms, 6 bands): from 3 s (30 irreducible k-points) to 6 s (408 irreducible k-points) on 4 vCPUs (AMD EPYC), summing to 17 s.", "Together these used 30 vCPU-minutes."]}}